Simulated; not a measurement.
{"material": "amorphous SiO₂/largely crystalline HfO₂ with an oxide layer of 75% Nb and 25% Ba", "family": "dipole layers between amorphous silica and largely crystalline hafnia", "design": {"dopant": "Nb", "codopant": "Ba", "share": 25}, "added_cations_1e14_per_cm2": {"Ba": 1.81, "Nb": 5.44}, "method": "Learned potentials made this structure. NEP89 quenched the two films, and PET-MAD relaxed them, and then, with every mass set to 25 u, melted the middle of the stack at 5000 K, held it at 3200 K for 4.5 ps, cooled it to 1400 K in 9 ps and then to 100 K, and relaxed it. r²SCAN at 500 eV (PAW, Γ point, dipole correction) then relaxed it for up to 12 steps, towards 0.12 eV/Å. Atoms tagged 0 stayed where the potentials put them, and those tagged 2 moved as one body. The undoped stacks' and crystalline oxides' values were calculated beforehand in the DFT code, with the same PAW files. A threshold shift is the vacuum step of a blank, which is the same stack with a layer of HfO₂, less this stack's.", "check_against_measurements": "This method missed its check: for six elements, differences between mean shifts were 0.32 V off, where 0.25 was allowed and predicting no change gives 0.44. That supports a large change's direction, and not its size. The other quantities are unchecked. No measured shift was compared for Ba. No measured shift was compared for Nb.", "limits": "There is no silicon channel, gate metal or fixed charge, and the layer was put at the interface by hand. The potentials have no explicit long-range electrostatics. PET-MAD's energies favour large dipoles more than r²SCAN's do, so it probably exaggerates differences between layers. The slab's free faces can set its gap. The melt's height is fixed by an assumed volume for each oxide, which the added thickness mostly repeats.", "note": "This is one small glass. Its step scatters from glass to glass by 0.6 to 1.2 V, depending on the layer, so only the mean of many is a prediction. A state's shares are as the DFT code divides it among the atoms, and another division would give other shares.", "zero_of_the_shifts": "The blank only adds HfO₂ to HfO₂, which should shift nothing, yet its vacuum step lies 0.26 ± 0.05 V from that of the stack with no layer, for an unknown cause. So the zero of these shifts is unsure by about that much, and those from the blank were mostly more negative than the measured ones.", "threshold_shift_of_all_cells_V": {"mean": -0.672, "standard_error": 0.066, "cells": 127, "mean_from_the_stack_with_no_layer": -0.406}, "r2SCAN": {"vacuum_step_hafnia_less_silica_eV": 0.09, "slab_gap_eV": 2.41, "highest_filled_state_shares": {"O": 0.96, "Si": 0.0, "Hf": 0.04, "Nb": 0.0, "Ba": 0.0}, "lowest_empty_state_shares": {"O": 0.33, "Si": 0.01, "Hf": 0.01, "Nb": 0.65, "Ba": 0.0}, "threshold_shift_V": -1.698, "largest_force_left_eV_per_angstrom": 0.097, "dopants": {"Ba": {"effective_coordination_number": 4.25, "oxygen_bond_angstrom": 2.655, "share_of_its_oxygens_on_Si": 0.44, "share_of_its_oxygens_on_Hf": 0.44}, "Nb": {"effective_coordination_number": 4.34, "oxygen_bond_angstrom": 1.91, "share_of_its_oxygens_on_Si": 0.22, "share_of_its_oxygens_on_Hf": 0.57}}, "Si_O_Si_bridges": 44, "oxygens_on_one_Si": 8, "O_O_bonds": 0}, "structure_from_the_learned_potentials": {"cell_angstrom": [10.5, 10.5, 30.0], "elements": "O O O Si O Si O Si O O O Si Si O Si O Si O O Si O O O Si Si O O O Si Si O Si O Si O Si O Si O Si O O Si O Si O O O O Si O O O O O O O O O O Si O Si O Si O O O O O Si O Hf Hf O Hf O O O O O O Hf O Hf Hf O Hf O Hf O O O O O Hf Hf Hf O O Hf O Hf O O O O Hf Hf O O O Hf O O O Hf O O Hf O O O Hf O O O O O O Hf O Hf O O O Hf O O Hf O O Hf O Nb Nb O O Nb O O O O O Nb Ba O Ba O O O Nb O O O Nb O O O", "tags": "1110100110100011111010010000001110010101011001001011010100111100100011102221121221221211112211121112121211212121221211222122212121112122121212211111111111111111111111111", "positions_angstrom": [[2.517, 5.887, 10.07], [3.131, 9.221, 13.782], [4.75, 0.217, 9.951], [3.048, 6.274, 8.591], [7.099, 6.281, 11.917], [3.704, 4.766, 6.125], [3.866, 1.414, 7.636], [3.618, 10.058, 10.876], [0.384, 5.59, 17.307], [5.513, 8.206, 5.511], [6.59, 8.149, 15.784], [8.765, 9.824, 6.444], [5.03, 0.634, 8.453], [2.208, 0.648, 5.687], [3.71, 0.227, 13.607], [4.097, 8.653, 11.512], [5.614, 7.057, 9.126], [0.82, 7.696, 11.109], [8.789, 1.83, 9.862], [8.962, 6.721, 6.635], [5.709, 5.562, 9.866], [8.94, 5.704, 7.914], [10.147, 10.12, 5.599], [3.695, 7.934, 12.943], [7.987, 1.631, 8.43], [7.657, 6.452, 5.664], [0.04, 3.918, 9.072], [5.44, 9.821, 7.561], [5.764, 9.775, 5.954], [8.961, 4.293, 8.711], [3.398, 0.658, 12.054], [7.24, 7.825, 11.427], [0.94, 1.482, 9.41], [3.611, 1.467, 6.036], [2.461, 5.691, 5.522], [6.787, 10.335, 13.13], [8.666, 0.412, 7.633], [1.02, 10.357, 9.209], [1.766, 6.825, 7.769], [10.158, 8.788, 11.208], [6.324, 6.992, 7.708], [8.169, 4.551, 10.093], [6.842, 5.044, 10.915], [6.371, 1.542, 8.503], [6.106, 6.777, 6.103], [6.733, 8.863, 12.521], [8.414, 3.063, 7.781], [5.112, 5.533, 5.7], [10.22, 9.735, 9.903], [1.471, 6.856, 6.16], [6.412, 8.077, 10.065], [8.781, 7.996, 11.118], [4.819, 0.511, 5.359], [10.277, 0.681, 14.71], [8.879, 8.308, 7.04], [9.787, 8.354, 14.645], [3.632, 4.993, 7.746], [3.628, 3.132, 5.713], [2.674, 6.736, 12.589], [2.324, 9.846, 9.976], [9.666, 9.781, 14.043], [2.34, 8.315, 18.532], [1.202, 9.896, 6.106], [1.726, 8.403, 5.626], [1.612, 6.305, 11.389], [1.096, 9.805, 7.71], [4.09, 7.516, 8.789], [7.354, 10.024, 5.627], [0.861, 5.063, 11.984], [10.123, 2.682, 11.607], [10.37, 2.524, 9.997], [10.402, 6.494, 5.893], [4.107, 9.364, 24.207], [9.364, 9.359, 24.219], [5.254, 0.611, 24.641], [2.483, 9.383, 20.395], [9.449, 2.874, 19.834], [0.327, 2.359, 22.823], [8.856, 3.312, 16.599], [5.579, 5.863, 22.822], [5.25, 4.114, 24.636], [4.159, 7.941, 20.675], [4.103, 5.861, 24.206], [8.11, 2.36, 22.636], [1.463, 1.281, 15.955], [1.445, 0.611, 23.105], [7.783, 5.09, 18.567], [2.399, 4.508, 17.102], [1.216, 3.318, 18.473], [3.3, 6.03, 20.594], [0.33, 9.361, 22.824], [8.105, 5.863, 22.636], [2.744, 1.081, 17.465], [8.545, 10.128, 16.711], [7.17, 4.083, 20.993], [1.44, 7.61, 23.101], [5.786, 4.547, 18.46], [4.518, 1.616, 18.323], [6.943, 7.528, 20.883], [2.814, 0.616, 24.58], [1.812, 2.527, 20.27], [0.007, 7.606, 24.634], [0.722, 6.938, 18.86], [5.249, 7.612, 24.638], [4.212, 3.512, 17.509], [4.136, 10.172, 19.392], [8.068, 0.612, 24.598], [5.794, 9.173, 20.336], [4.104, 2.361, 24.209], [6.473, 0.499, 20.991], [2.852, 5.858, 22.618], [0.944, 10.216, 19.111], [1.441, 4.109, 23.102], [2.858, 9.372, 22.619], [4.856, 7.218, 13.748], [5.585, 9.364, 22.828], [7.692, 2.103, 20.391], [2.492, 5.763, 18.777], [2.81, 4.112, 24.575], [9.362, 2.357, 24.219], [0.325, 5.858, 22.819], [10.224, 1.281, 17.183], [8.064, 7.612, 24.592], [6.695, 4.112, 23.118], [0.006, 4.108, 24.637], [3.401, 5.403, 15.559], [2.857, 2.359, 22.618], [6.378, 2.46, 18.847], [2.81, 7.613, 24.57], [6.592, 9.103, 18.5], [8.014, 5.833, 20.501], [9.794, 8.23, 18.302], [9.359, 5.857, 24.218], [4.908, 10.5, 16.92], [8.063, 4.11, 24.592], [8.114, 9.369, 22.636], [9.778, 4.042, 18.295], [0.011, 0.608, 24.639], [1.523, 7.542, 20.831], [6.699, 0.612, 23.122], [1.846, 4.323, 21.039], [5.584, 2.362, 22.828], [6.694, 7.612, 23.119], [3.657, 2.365, 19.882], [3.114, 9.41, 17.188], [6.647, 9.682, 16.742], [6.701, 3.706, 11.838], [1.518, 3.293, 15.743], [8.666, 1.6, 15.825], [7.252, 0.923, 11.984], [1.643, 9.705, 16.151], [3.931, 8.129, 16.254], [10.145, 9.807, 12.474], [8.434, 2.564, 13.888], [5.057, 6.446, 15.569], [2.544, 3.948, 13.426], [1.709, 0.648, 21.089], [8.736, 6.395, 15.602], [4.957, 5.168, 20.074], [5.348, 6.153, 17.454], [9.909, 5.721, 19.837], [9.801, 10.169, 18.36], [6.914, 1.296, 16.144], [2.957, 1.295, 14.511], [8.042, 10.351, 14.164], [8.224, 2.526, 12.117], [6.409, 5.384, 15.092], [5.362, 0.223, 13.777], [8.647, 0.388, 19.558]]}, "structure_after_r2SCAN": {"cell_angstrom": [10.5, 10.5, 30.0], "elements": "O O O Si O Si O Si O O O Si Si O Si O Si O O Si O O O Si Si O O O Si Si O Si O Si O Si O Si O Si O O Si O Si O O O O Si O O O O O O O O O O Si O Si O Si O O O O O Si O Hf Hf O Hf O O O O O O Hf O Hf Hf O Hf O Hf O O O O O Hf Hf Hf O O Hf O Hf O O O O Hf Hf O O O Hf O O O Hf O O Hf O O O Hf O O O O O O Hf O Hf O O O Hf O O Hf O O Hf O Nb Nb O O Nb O O O O O Nb Ba O Ba O O O Nb O O O Nb O O O", "tags": "1110100110100011111010010000001110010101011001001011010100111100100011102221121221221211112211121112121211212121221211222122212121112122121212211111111111111111111111111", "positions_angstrom": [[2.541, 5.889, 10.072], [3.212, 9.18, 13.843], [4.778, 0.184, 9.946], [3.048, 6.274, 8.591], [7.082, 6.28, 11.922], [3.704, 4.766, 6.125], [3.866, 1.414, 7.636], [3.68, 10.007, 10.906], [0.6, 5.474, 17.563], [5.513, 8.206, 5.511], [6.738, 8.121, 16.026], [8.765, 9.824, 6.444], [5.03, 0.634, 8.453], [2.208, 0.648, 5.687], [3.803, 0.179, 13.646], [4.166, 8.61, 11.563], [5.623, 7.047, 9.142], [0.882, 7.631, 11.258], [8.794, 1.815, 9.85], [8.962, 6.721, 6.635], [5.708, 5.55, 9.88], [8.94, 5.704, 7.914], [10.147, 10.12, 5.599], [3.808, 7.891, 13.025], [7.987, 1.631, 8.43], [7.657, 6.452, 5.664], [0.04, 3.918, 9.072], [5.44, 9.821, 7.561], [5.764, 9.775, 5.954], [8.961, 4.293, 8.711], [3.489, 0.596, 12.092], [7.285, 7.814, 11.437], [0.926, 1.446, 9.441], [3.611, 1.467, 6.036], [2.461, 5.691, 5.522], [6.892, 10.297, 13.241], [8.666, 0.412, 7.633], [1.05, 10.32, 9.24], [1.766, 6.825, 7.769], [10.211, 8.72, 11.285], [6.324, 6.992, 7.708], [8.164, 4.571, 10.08], [6.855, 5.03, 10.935], [6.371, 1.542, 8.503], [6.106, 6.777, 6.103], [6.821, 8.868, 12.537], [8.414, 3.063, 7.781], [5.112, 5.533, 5.7], [10.293, 9.644, 9.957], [1.471, 6.856, 6.16], [6.452, 8.063, 10.067], [8.836, 7.924, 11.134], [4.819, 0.511, 5.359], [10.399, 0.603, 14.829], [8.879, 8.308, 7.04], [9.904, 8.295, 14.73], [3.632, 4.993, 7.746], [3.628, 3.132, 5.713], [2.82, 6.677, 12.627], [2.378, 9.832, 9.992], [9.756, 9.728, 14.14], [2.552, 8.222, 18.773], [1.202, 9.896, 6.106], [1.726, 8.403, 5.626], [1.72, 6.246, 11.464], [1.096, 9.805, 7.71], [4.09, 7.516, 8.789], [7.354, 10.024, 5.627], [1.05, 4.959, 12.061], [10.117, 2.679, 11.619], [10.356, 2.51, 10.008], [10.402, 6.494, 5.893], [4.405, 9.159, 24.474], [9.662, 9.154, 24.486], [5.552, 0.406, 24.908], [2.766, 9.239, 20.64], [9.771, 2.754, 20.094], [0.626, 2.154, 23.089], [9.031, 3.236, 16.775], [5.877, 5.658, 23.089], [5.548, 3.908, 24.903], [4.419, 7.761, 20.895], [4.401, 5.655, 24.473], [8.408, 2.154, 22.903], [1.669, 1.215, 16.077], [1.743, 0.406, 23.371], [8.036, 4.903, 18.825], [2.655, 4.372, 17.357], [1.433, 3.199, 18.66], [3.551, 5.844, 20.857], [0.628, 9.155, 23.09], [8.403, 5.657, 22.902], [3.064, 1.0, 17.458], [8.818, 10.061, 16.902], [7.448, 3.881, 21.263], [1.738, 7.404, 23.367], [6.033, 4.411, 18.672], [4.714, 1.479, 18.619], [7.216, 7.342, 21.144], [3.112, 0.41, 24.846], [1.792, 2.33, 20.494], [0.305, 7.4, 24.901], [0.987, 6.792, 19.135], [5.547, 7.406, 24.904], [4.449, 3.395, 17.778], [4.419, 10.064, 19.725], [8.366, 0.406, 24.864], [6.074, 8.992, 20.612], [4.402, 2.155, 24.476], [6.836, 0.307, 21.243], [3.151, 5.652, 22.884], [1.357, 10.327, 19.154], [1.739, 3.904, 23.368], [3.157, 9.166, 22.886], [4.941, 7.202, 13.891], [5.883, 9.158, 23.094], [7.977, 1.939, 20.657], [2.748, 5.64, 19.019], [3.108, 3.907, 24.842], [9.66, 2.151, 24.485], [0.623, 5.653, 23.085], [10.456, 1.27, 17.314], [8.362, 7.406, 24.859], [6.993, 3.906, 23.385], [0.305, 3.902, 24.903], [3.64, 5.31, 15.794], [3.155, 2.153, 22.885], [6.576, 2.307, 19.157], [3.109, 7.408, 24.836], [6.911, 8.977, 18.787], [8.265, 5.643, 20.788], [10.168, 8.184, 18.523], [9.657, 5.652, 24.484], [5.15, 10.325, 17.252], [8.362, 3.905, 24.859], [8.412, 9.163, 22.903], [10.004, 3.925, 18.501], [0.309, 0.403, 24.906], [1.808, 7.366, 21.074], [6.997, 0.407, 23.388], [2.069, 4.11, 21.274], [5.882, 2.156, 23.095], [6.992, 7.407, 23.386], [3.634, 2.133, 20.044], [3.247, 9.338, 17.39], [6.895, 9.61, 17.041], [6.751, 3.705, 11.887], [1.756, 3.232, 15.934], [8.856, 1.524, 16.012], [7.363, 0.915, 12.123], [1.761, 9.631, 16.35], [4.058, 8.064, 16.438], [10.16, 9.752, 12.543], [8.535, 2.527, 14.02], [5.262, 6.42, 15.735], [2.754, 3.99, 13.649], [1.883, 0.418, 21.352], [8.926, 6.464, 16.0], [5.235, 5.038, 20.294], [5.662, 5.992, 17.583], [10.136, 5.608, 20.083], [10.16, 10.112, 18.506], [7.116, 1.196, 16.409], [3.046, 1.253, 14.537], [8.129, 10.273, 14.296], [8.275, 2.538, 12.262], [6.63, 5.46, 15.127], [5.449, 0.187, 13.853], [9.036, 0.306, 19.746]]}, "run_times": ["melt and quench of 2 cells with the learned potential PET-MAD, 64 runs (169 atoms): 2,236 to 5,344 s each on 4 vCPUs (AMD EPYC, Intel Xeon).", "r²SCAN relaxation, 127 runs (169 atoms): 127 to 1,087 s each on 16 vCPUs (AMD EPYC, Intel Xeon).", "HSE06 single point, 4 runs (169 atoms): 777 to 958 s each on 16 vCPUs (Intel Xeon)."]}